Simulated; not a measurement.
{"material": "amorphous SiO₂/largely crystalline HfO₂ with an oxide layer of 75% Pb and 25% Th", "family": "dipole layers between amorphous silica and largely crystalline hafnia", "design": {"dopant": "Pb", "codopant": "Th", "share": 25}, "added_cations_1e14_per_cm2": {"Pb": 5.44, "Th": 1.81}, "method": "Learned potentials made this structure. NEP89 quenched the two films, and PET-MAD relaxed them, and then, with every mass set to 25 u, melted the middle of the stack at 5000 K, held it at 3200 K for 4.5 ps, cooled it to 1400 K in 9 ps and then to 100 K, and relaxed it. r²SCAN at 500 eV (PAW, Γ point, dipole correction) then relaxed it for up to 12 steps, towards 0.12 eV/Å. Atoms tagged 0 stayed where the potentials put them, and those tagged 2 moved as one body. The undoped stacks' and crystalline oxides' values were calculated beforehand in the DFT code, with the same PAW files. A threshold shift is the vacuum step of a blank, which is the same stack with a layer of HfO₂, less this stack's.", "check_against_measurements": "This method missed its check: for six elements, differences between mean shifts were 0.32 V off, where 0.25 was allowed and predicting no change gives 0.44. That supports a large change's direction, and not its size. The other quantities are unchecked. No measured shift was compared for Pb. No measured shift was compared for Th.", "limits": "There is no silicon channel, gate metal or fixed charge, and the layer was put at the interface by hand. The potentials have no explicit long-range electrostatics. PET-MAD's energies favour large dipoles more than r²SCAN's do, so it probably exaggerates differences between layers. The slab's free faces can set its gap. The melt's height is fixed by an assumed volume for each oxide, which the added thickness mostly repeats.", "note": "This is one small glass. Its step scatters from glass to glass by 0.6 to 1.2 V, depending on the layer, so only the mean of many is a prediction. A state's shares are as the DFT code divides it among the atoms, and another division would give other shares.", "zero_of_the_shifts": "The blank only adds HfO₂ to HfO₂, which should shift nothing, yet its vacuum step lies 0.26 ± 0.05 V from that of the stack with no layer, for an unknown cause. So the zero of these shifts is unsure by about that much, and those from the blank were mostly more negative than the measured ones.", "threshold_shift_of_all_cells_V": {"mean": -0.705, "standard_error": 0.078, "cells": 128, "mean_from_the_stack_with_no_layer": -0.44}, "r2SCAN": {"vacuum_step_hafnia_less_silica_eV": -0.825, "slab_gap_eV": 3.486, "highest_filled_state_shares": {"O": 0.75, "Si": 0.0, "Hf": 0.03, "Pb": 0.18, "Th": 0.04}, "lowest_empty_state_shares": {"O": 0.4, "Si": 0.0, "Hf": 0.53, "Pb": 0.03, "Th": 0.04}, "threshold_shift_V": -0.091, "largest_force_left_eV_per_angstrom": 0.054, "dopants": {"Pb": {"effective_coordination_number": 3.96, "oxygen_bond_angstrom": 2.413, "share_of_its_oxygens_on_Si": 0.57, "share_of_its_oxygens_on_Hf": 0.78}, "Th": {"effective_coordination_number": 5.71, "oxygen_bond_angstrom": 2.356, "share_of_its_oxygens_on_Si": 0.17, "share_of_its_oxygens_on_Hf": 0.75}}, "Si_O_Si_bridges": 40, "oxygens_on_one_Si": 16, "O_O_bonds": 0}, "structure_from_the_learned_potentials": {"cell_angstrom": [10.5, 10.5, 30.0], "elements": "O O O O O O O O O O Si O O Si O Si O Si Si Si O O Si O Si Si O O O O O O O O O Si Si Si Si O O O O Si Si Si Si O O O O O O Si O Si Si Si O Si Si O O O Si O O O O O O O O O Hf O O Hf O O O O Hf Hf O Hf Hf O O O O O O O Hf Hf Hf O O O Hf O O O O Hf O O O O O Hf Hf O O O O Hf O O O Hf Hf O O Hf Hf O O O Hf O Hf O O Hf Hf O Hf O Hf O O O O O Pb Pb O O Pb O Th Th O Pb Pb O O O O Pb", "tags": "111111010110011001101100110001111110100000001100101011010100010101000000212212122222111121121111122112211112221212222211212122112222211111212211111111111111111111", "positions_angstrom": [[3.077, 5.269, 17.274], [7.877, 5.8, 13.591], [4.616, 5.827, 15.069], [1.344, 0.624, 10.212], [9.692, 4.114, 10.602], [9.724, 10.272, 13.811], [4.453, 9.65, 6.923], [9.851, 9.862, 11.146], [8.537, 1.467, 6.475], [8.85, 6.539, 11.168], [3.946, 4.685, 16.05], [7.376, 3.233, 5.162], [0.946, 4.693, 7.164], [2.836, 0.388, 18.004], [5.886, 0.027, 10.758], [6.876, 3.673, 9.085], [5.668, 2.308, 6.687], [6.22, 9.224, 11.715], [1.871, 2.171, 10.49], [7.638, 4.477, 6.203], [7.321, 4.814, 10.09], [6.97, 2.121, 9.588], [7.037, 1.801, 5.947], [3.736, 7.984, 8.982], [3.356, 0.247, 15.143], [10.478, 10.31, 9.722], [4.227, 7.091, 6.576], [0.634, 2.072, 6.755], [2.06, 8.692, 7.057], [10.356, 5.171, 12.886], [1.362, 0.536, 18.755], [4.072, 5.981, 10.588], [7.717, 9.177, 12.312], [1.036, 2.933, 11.744], [3.315, 2.25, 11.208], [10.15, 5.696, 7.187], [9.16, 6.326, 12.767], [1.544, 3.213, 7.493], [5.978, 0.838, 9.334], [6.539, 0.26, 5.57], [0.088, 8.867, 8.889], [5.784, 6.479, 8.552], [7.687, 3.846, 7.701], [4.573, 2.698, 7.813], [2.792, 6.007, 11.585], [4.881, 7.093, 9.749], [0.469, 8.68, 7.307], [9.09, 5.178, 6.062], [5.791, 7.961, 10.777], [5.279, 3.87, 8.727], [5.385, 3.545, 13.47], [10.352, 9.984, 6.531], [10.255, 5.506, 16.084], [9.324, 9.302, 12.602], [9.738, 0.863, 8.662], [0.458, 4.442, 11.542], [5.798, 6.813, 6.945], [8.836, 5.371, 10.072], [4.536, 1.378, 8.769], [9.944, 0.983, 7.061], [3.575, 8.362, 7.393], [1.449, 5.498, 10.786], [6.461, 5.6, 6.116], [2.479, 0.725, 16.438], [6.073, 9.755, 6.786], [5.379, 9.241, 13.114], [9.519, 5.755, 8.681], [6.605, 8.215, 6.634], [3.15, 3.108, 7.152], [6.627, 10.364, 8.202], [1.504, 2.949, 9.081], [10.481, 7.232, 6.79], [4.645, 1.431, 23.021], [4.004, 1.328, 18.621], [1.143, 8.152, 24.41], [1.14, 9.406, 22.827], [1.345, 5.776, 19.185], [6.392, 5.568, 23.31], [7.567, 0.251, 15.462], [1.145, 6.681, 23.023], [6.391, 4.193, 24.78], [8.139, 9.408, 22.828], [9.892, 5.569, 23.31], [4.645, 2.9, 24.412], [9.647, 5.499, 21.115], [1.078, 1.348, 20.562], [7.962, 7.044, 20.51], [7.283, 5.603, 16.43], [8.142, 6.684, 23.02], [2.869, 9.283, 14.582], [3.584, 7.563, 19.835], [1.146, 4.155, 22.83], [9.312, 8.437, 20.413], [6.689, 8.565, 20.023], [3.563, 3.077, 13.16], [8.377, 3.883, 20.79], [3.497, 5.692, 19.287], [2.894, 1.753, 24.838], [2.892, 4.194, 24.789], [8.214, 8.245, 15.623], [8.145, 10.187, 20.284], [9.888, 1.754, 24.838], [2.894, 7.004, 24.838], [6.512, 0.814, 20.999], [9.847, 0.45, 21.155], [6.545, 4.71, 14.692], [2.206, 3.005, 20.135], [6.392, 9.444, 24.786], [8.143, 1.436, 23.012], [4.643, 6.683, 23.019], [2.868, 0.705, 21.211], [9.89, 0.318, 23.311], [6.392, 9.219, 15.165], [6.391, 7.002, 24.837], [9.892, 7.004, 24.836], [4.649, 9.407, 22.825], [4.64, 4.156, 22.829], [2.892, 0.318, 23.31], [5.332, 3.968, 16.604], [10.114, 1.784, 15.885], [1.142, 1.431, 23.027], [6.483, 4.89, 18.169], [4.644, 8.152, 24.41], [5.792, 8.668, 16.91], [2.893, 9.445, 24.779], [8.143, 2.902, 24.406], [8.975, 6.748, 16.79], [10.25, 8.238, 17.444], [8.143, 4.16, 22.824], [6.397, 1.751, 24.835], [8.142, 8.153, 24.411], [9.891, 4.196, 24.782], [6.395, 0.316, 23.31], [4.85, 4.111, 19.396], [2.879, 5.312, 21.231], [1.075, 4.575, 20.717], [5.035, 8.424, 18.742], [5.322, 6.47, 18.461], [1.143, 2.904, 24.415], [7.517, 3.424, 19.103], [2.894, 5.566, 23.315], [9.888, 9.445, 24.783], [10.173, 3.0, 20.528], [7.49, 3.072, 15.217], [4.942, 0.274, 15.482], [3.348, 9.379, 18.091], [6.423, 1.698, 16.803], [1.045, 8.191, 19.451], [3.07, 1.22, 13.867], [6.873, 5.388, 21.076], [0.867, 3.707, 16.775], [9.794, 7.795, 13.102], [4.533, 2.231, 20.585], [9.606, 10.178, 16.417], [2.885, 4.914, 12.76], [2.413, 6.992, 14.605], [3.128, 9.753, 12.292], [2.642, 7.429, 12.347], [8.462, 0.119, 18.416], [2.981, 3.687, 15.19], [8.188, 6.212, 18.724], [9.128, 2.162, 13.954]]}, "structure_after_r2SCAN": {"cell_angstrom": [10.5, 10.5, 30.0], "elements": "O O O O O O O O O O Si O O Si O Si O Si Si Si O O Si O Si Si O O O O O O O O O Si Si Si Si O O O O Si Si Si Si O O O O O O Si O Si Si Si O Si Si O O O Si O O O O O O O O O Hf O O Hf O O O O Hf Hf O Hf Hf O O O O O O O Hf Hf Hf O O O Hf O O O O Hf O O O O O Hf Hf O O O O Hf O O O Hf Hf O O Hf Hf O O O Hf O Hf O O Hf Hf O Hf O Hf O O O O O Pb Pb O O Pb O Th Th O Pb Pb O O O O Pb", "tags": "111111010110011001101100110001111110100000001100101011010100010101000000212212122222111121121111122112211112221212222211212122112222211111212211111111111111111111", "positions_angstrom": [[2.711, 5.477, 16.806], [7.786, 5.882, 13.395], [4.327, 5.93, 14.691], [1.335, 0.609, 10.193], [9.644, 4.088, 10.607], [9.721, 10.322, 13.727], [4.453, 9.65, 6.923], [9.814, 9.859, 11.109], [8.537, 1.467, 6.475], [8.888, 6.585, 11.09], [3.674, 4.806, 15.698], [7.376, 3.233, 5.162], [0.946, 4.693, 7.164], [2.43, 0.63, 17.548], [5.878, 0.017, 10.734], [6.876, 3.673, 9.085], [5.668, 2.308, 6.687], [6.211, 9.206, 11.666], [1.848, 2.166, 10.457], [7.638, 4.477, 6.203], [7.31, 4.825, 10.083], [6.972, 2.12, 9.587], [7.037, 1.801, 5.947], [3.736, 7.984, 8.982], [3.111, 0.324, 14.778], [10.465, 10.305, 9.711], [4.227, 7.091, 6.576], [0.634, 2.072, 6.755], [2.06, 8.692, 7.057], [10.344, 5.207, 12.818], [0.916, 0.818, 18.223], [4.037, 5.969, 10.544], [7.694, 9.206, 12.278], [1.024, 2.922, 11.703], [3.331, 2.3, 11.031], [10.15, 5.696, 7.187], [9.147, 6.356, 12.694], [1.544, 3.213, 7.493], [5.978, 0.838, 9.334], [6.539, 0.26, 5.57], [0.088, 8.867, 8.889], [5.784, 6.479, 8.552], [7.687, 3.846, 7.701], [4.573, 2.698, 7.813], [2.669, 6.027, 11.418], [4.872, 7.077, 9.738], [0.469, 8.68, 7.307], [9.09, 5.178, 6.062], [5.808, 7.932, 10.744], [5.279, 3.87, 8.727], [5.293, 3.635, 13.232], [10.352, 9.984, 6.531], [9.895, 5.751, 15.731], [9.298, 9.321, 12.568], [9.738, 0.863, 8.662], [0.456, 4.439, 11.491], [5.798, 6.813, 6.945], [8.832, 5.366, 10.06], [4.536, 1.378, 8.769], [9.944, 0.983, 7.061], [3.575, 8.362, 7.393], [1.353, 5.486, 10.594], [6.461, 5.6, 6.116], [2.082, 0.803, 15.96], [6.073, 9.755, 6.786], [5.311, 9.226, 13.012], [9.519, 5.755, 8.681], [6.605, 8.215, 6.634], [3.15, 3.108, 7.152], [6.627, 10.364, 8.202], [1.504, 2.949, 9.081], [10.481, 7.232, 6.79], [4.198, 1.715, 22.495], [3.556, 1.64, 18.115], [0.695, 8.436, 23.885], [0.693, 9.69, 22.302], [0.93, 6.103, 18.696], [5.944, 5.851, 22.785], [7.384, 0.579, 15.074], [0.698, 6.964, 22.497], [5.944, 4.476, 24.255], [7.691, 9.692, 22.302], [9.445, 5.853, 22.785], [4.197, 3.184, 23.887], [9.244, 5.805, 20.652], [0.631, 1.65, 20.035], [7.608, 7.358, 20.172], [6.921, 5.996, 16.121], [7.694, 6.967, 22.495], [2.719, 9.322, 14.259], [3.185, 7.826, 19.51], [0.698, 4.438, 22.305], [8.919, 8.751, 19.922], [6.292, 8.828, 19.707], [3.475, 3.123, 12.964], [7.946, 4.194, 20.268], [3.066, 6.003, 18.816], [2.447, 2.037, 24.312], [2.444, 4.477, 24.263], [7.999, 8.539, 15.378], [7.723, 10.472, 19.82], [9.44, 2.038, 24.312], [2.447, 7.288, 24.313], [6.057, 1.094, 20.494], [9.412, 0.76, 20.66], [6.321, 4.936, 14.446], [1.761, 3.288, 19.602], [5.944, 9.728, 24.26], [7.695, 1.72, 22.486], [4.195, 6.966, 22.493], [2.414, 0.995, 20.683], [9.442, 0.602, 22.786], [6.209, 9.501, 14.965], [5.944, 7.285, 24.312], [9.445, 7.288, 24.311], [4.201, 9.691, 22.3], [4.192, 4.439, 22.304], [2.444, 0.602, 22.785], [5.071, 4.2, 16.331], [9.821, 2.091, 15.522], [0.694, 1.714, 22.502], [6.089, 5.266, 17.841], [4.196, 8.436, 23.885], [5.627, 9.11, 16.769], [2.445, 9.729, 24.254], [7.695, 3.186, 23.881], [8.703, 7.019, 16.519], [10.032, 8.478, 17.151], [7.695, 4.444, 22.299], [5.95, 2.035, 24.31], [7.694, 8.436, 23.886], [9.443, 4.479, 24.256], [5.947, 0.599, 22.784], [4.413, 4.462, 18.985], [2.428, 5.565, 20.735], [0.635, 4.867, 20.19], [4.648, 8.724, 18.454], [4.851, 6.817, 17.958], [0.695, 3.187, 23.889], [7.01, 3.633, 18.668], [2.446, 5.849, 22.79], [9.44, 9.729, 24.257], [9.724, 3.304, 19.978], [7.284, 3.383, 15.133], [4.665, 0.465, 15.182], [2.946, 9.633, 17.76], [6.202, 1.932, 16.618], [0.734, 8.513, 19.186], [2.87, 1.219, 13.452], [6.425, 5.677, 20.547], [0.507, 3.922, 16.363], [9.786, 7.821, 13.062], [4.085, 2.545, 20.076], [9.466, 10.456, 16.115], [2.684, 4.917, 12.574], [2.079, 7.12, 14.382], [3.093, 9.737, 11.982], [2.458, 7.462, 12.116], [8.106, 0.435, 17.986], [2.823, 3.66, 14.919], [7.863, 6.426, 18.411], [8.574, 2.245, 13.703]]}, "run_times": ["melt and quench of 2 cells with the learned potential PET-MAD, 64 runs (162 atoms): 2,107 to 6,017 s each on 4 vCPUs (AMD EPYC, Intel Xeon).", "r²SCAN relaxation, 128 runs (162 atoms): 150 to 1,161 s each on 16 vCPUs (AMD EPYC, Intel Xeon).", "HSE06 single point, 4 runs (162 atoms): 513 to 1,019 s each on 16 vCPUs (AMD EPYC, Intel Xeon)."]}